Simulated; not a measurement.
{"property": "hyperfine couplings of a paramagnetic defect, as ESR and ENDOR would see them", "host": "wurtzite GaN", "formula": "GaN", "defect": "Li on a site of Ga next to Mg on a site of Ga", "symbol": "Li_Ga–Mg_Ga", "charge": -1, "spin_S": "1", "method": "Every coupling is calculated by DFT, and not measured, in the plane-wave PAW program VASP 6.6.1 (a patched build), with the tensors as in Szász, Hornos, Marsman and Gali (Phys. Rev. B 88, 075202). Each is under its method's name: the screened hybrid HSE06; DD-PBE0, an unscreened hybrid with a share of 1/ε∞ = 0.184 of exact exchange (with ε∞ from r²SCAN in our DFT code); the meta-GGA r²SCAN; or the GGA PBEsol. With less exact exchange a trapped carrier tends to spread further. The cell has 156 sites, on r²SCAN's lattice from our DFT code, with the Γ point alone, a cutoff of 435 eV and the PAW files Ga_d_GW, Li_sv_GW, Mg_pv and N. The starting structure and the spin came from an earlier search over sites, shapes and spins, in r²SCAN and HSE06 in our DFT code. HSE06 relaxed it at that spin, aiming at forces under 0.05 eV/Å. Each method was then made self-consistent at that one structure and spin, from HSE06's orbitals. To show the one k-point's error, which is probably smaller in the hybrids, PBEsol was also run on a 2×2×2 Monkhorst–Pack mesh. The contact term includes VASP's perturbative term for the core's polarisation at N, which VASP finds with a GGA's potential in every method. It leaves out the frozen core's polarisation at Ga and Mg. No zero-field splitting is given, since this method can't give one for spins on heavier atoms or on separate anions. The calculation is scalar-relativistic, with no spin–orbit coupling, and so has no g shift and no orbital term. It has no vibrations either. Nuclear spins, moments and abundances are from EasySpin's table, after Stone (IAEA INDC(NDS)-0658 and 0650).", "lab_check": "For nuclei other than transition-metal guests' own, the method passed its check against 73 measured couplings of 45 centres: HSE06's median error in a coupling's size was 7%, with 65 within 30%. DD-PBE0's was 7%, r²SCAN's 10% and PBEsol's 19%. HSE06's median error in 16 measured quadrupole couplings' sizes was 8%, and 58 of 71 centres had the point group of their source's model. Signs weren't checked, and many of the measured values were read from abstracts or from others' tables. Another 8 measured centres have no finished calculation.", "known_error": "In tests in HSE06 on a few centres, the largest coupling of the atom with the most spin changed by up to 7% in a cell twice as large (5 centres, in SiC, AlN, Si₃N₄ and HfO₂), by up to 3% with a higher cutoff and finer grids (9 centres), and by under 1% when relaxed further (10). In the first two of those tests, weaker couplings changed by up to 11% and 6%. All of those were at the Γ point. For five more centres in smaller cells of InGaZnO₄, In₂O₃ and ZnO, three of them at a mean-value point, the higher cutoff and finer grids changed none by over 4%. In narrower gaps the spin reaches further, and the errors are larger: for Se⁺ in Si, in PBEsol, 512 sites on a mesh changed the nearest Si's coupling by about 20%, and a weaker one by over a factor of two. Each PAW file was tested on a few small radicals or free ions, against all-electron X2C in PySCF in the same functional, with the coupling's operator by our own code. Each isotope below has VASP's error in a for the worst test with s-like spin, and for the worst with pure p or d spin, whose a comes from polarisation alone, where there was such a test. Those errors are percentages of the all-electron HSE06 value, and a positive one lies on the side away from zero. With p or d spin, much of r²SCAN's and PBEsol's difference from HSE06 in a is this error in the core's treatment, so b and the atoms' spins compare the functionals more fairly. The field gradients weren't tested in that way. Quadrupole couplings of B, Zn, Ga, Ge and In may be somewhat off. Searching 61 defects again, with three times the random moves, found a lower state at 7 of their 183 stable charges (4%).", "definitions": "Couplings are for H = S·A·I, with the state's whole spin S, and include the sign of the isotope's magnetic moment. The isotropic part a is the contact term. The axial part b is half of the dipolar principal value of largest size, so an axial tensor has a + 2b along its axis and a − b across it. At g = 2, 28.0 MHz splits a line by 1 mT. Vzz is the electric field gradient's principal value of largest size, and η is |Vxx − Vyy|/|Vzz|. In the methods other than HSE06, b and Vzz are from the principal values whose axes lie nearest to HSE06's. An atom's spin is the net spin, in electrons, of all the space that is nearer to it than to any other atom, so a vacancy's is shared among its neighbours. The parts by angular momentum are those within its PAW sphere, which misses much of a diffuse orbital and can take in some of a neighbour's. Places are in Å from the defect's middle. They and the axes are in the Cartesian frame of the primitive cell below. A small v is a vacancy.", "notes": ["The quadrupole coupling of Li may be somewhat too large. "], "structure_in_HSE06": {"in_words": "One Mg lies on a 4-fold site of Ga, with 4 N at 2.02 to 2.05 Å. One Li lies on a 4-fold site of Ga, with 4 N at 1.93 to 2.27 Å. Those two atoms are 3.32 Å apart.", "atoms_as_element_x_y_z_spin": ["Mg -0.87 0.50 1.32 0.01", "Li 0.87 -0.50 -1.32 0.07", "N 0.76 -2.35 -1.88 0.04", "N 2.42 0.52 -1.87 0.04", "N -2.50 -0.50 0.69 0.00", "N -0.81 2.42 0.69 0.00", "N 0.86 -0.49 0.87 0.80", "N -0.81 0.47 3.37 0.04", "N -1.02 0.59 -1.94 0.77"]}, "spin_on_all_atoms_by_element": {"HSE06": {"Ga": -0.03, "Li": 0.07, "Mg": 0.01, "N": 1.96}, "DD-PBE0": {"Ga": -0.03, "Li": 0.06, "Mg": 0.01, "N": 1.96}, "r²SCAN": {"Ga": -0.04, "Li": 0.06, "Mg": 0.0, "N": 1.98}, "PBEsol": {"Ga": 0.01, "Li": 0.05, "Mg": 0.01, "N": 1.94}, "PBEsol on the mesh": {"Ga": 0.01, "Li": 0.05, "Mg": 0.01, "N": 1.93}}, "isotopes": {"⁷Li": {"I": "3/2", "γ/2π_MHz/T": 16.548, "Q_barn": -0.04, "natural_abundance_percent": 92.41, "tests_on_radicals": {"with s-like spin": {"all_electron_a_in_HSE06_MHz": 385, "VASP's_error_percent": {"HSE06": -5, "r²SCAN": -7, "PBEsol": -4}}}}, "²⁵Mg": {"I": "5/2", "γ/2π_MHz/T": -2.608, "Q_barn": 0.199, "natural_abundance_percent": 10.0, "tests_on_radicals": {"with s-like spin": {"all_electron_a_in_HSE06_MHz": -177, "VASP's_error_percent": {"HSE06": 0, "r²SCAN": -6, "PBEsol": 0}}, "VASP's_error_in_b_in_HSE06_percent": 1}}, "⁶⁹Ga": {"I": "3/2", "γ/2π_MHz/T": 10.248, "Q_barn": 0.171, "natural_abundance_percent": 60.108, "tests_on_radicals": {"with s-like spin": {"all_electron_a_in_HSE06_MHz": 1783, "VASP's_error_percent": {"HSE06": -1, "r²SCAN": -3, "PBEsol": 0}}, "with pure p spin": {"all_electron_a_in_HSE06_MHz": -310, "VASP's_error_percent": {"HSE06": 22, "r²SCAN": 31, "PBEsol": 5}}, "VASP's_error_in_b_in_HSE06_percent": -2}}, "¹⁴N": {"I": "1", "γ/2π_MHz/T": 3.078, "Q_barn": 0.02044, "natural_abundance_percent": 99.632, "tests_on_radicals": {"with s-like spin": {"all_electron_a_in_HSE06_MHz": 127, "VASP's_error_percent": {"HSE06": 2, "r²SCAN": 13, "PBEsol": 5}}, "with pure p spin": {"all_electron_a_in_HSE06_MHz": 26.2, "VASP's_error_percent": {"HSE06": 6, "r²SCAN": 67, "PBEsol": 22}}, "VASP's_error_in_b_in_HSE06_percent": 3}}}, "about_the_shells": "No symmetry was imposed on the runs. The approximate point group has those of the crystal's operations that keep the nearby atoms within 0.07 Å (0.2 Å in a flexible network, if its bonds match), and the main spins and their couplings within 15%, in HSE06 or on a mesh if one was run. Spins and tensors are averaged over it, since the supercell and its k-point often have less symmetry than the defect. Where they split like nuclei by more than that, the group found is too low. A shell is the nuclei of one element that lie about as far from the defect's middle and whose principal values match within about 5% of the largest, by symmetry or by chance. Its values are their mean, and its place, neighbours and axis are those of one of them. Only the defect's own atoms, those with the most spin and the most strongly coupled are given, and none that lies nearly as close to the defect's image in the next cell. The values are for one frozen structure, whose spin can be gathered on fewer atoms than ESR finds. A real centre that hops or tunnels between like distortions shows their average, and one on another of the host's sites may differ.", "approximate_point_group": "Cs", "shells": [{"nucleus": "⁷Li", "count": 1, "role": "the defect's own", "place_Å": "0.87 -0.50 -1.32", "from_the_nearest_atom_with_the_most_spin_Å": 2.19, "neighbours": "4 N at 1.93 to 2.27 Å", "spin_on_each_atom": {"HSE06": 0.068, "DD-PBE0": 0.064, "r²SCAN": 0.055, "PBEsol": 0.046, "PBEsol on the mesh": 0.05}, "spin_in_its_sphere_in_HSE06": {"p": 0.007}, "isotropic_a_MHz": {"HSE06": -2.32, "DD-PBE0": -4.09, "PBEsol": -5.68, "PBEsol on the mesh": -6.09}, "axial_b_MHz": {"HSE06": -1.71, "DD-PBE0": -1.61, "r²SCAN": -1.49, "PBEsol": -1.0, "PBEsol on the mesh": -1.07}, "principal_values_in_HSE06_MHz": [-5.75, -1.95, 0.74], "axis_of_b_in_HSE06": "0.50 0.87 0.00", "quadrupole_coupling_eQVzz/h_MHz": {"HSE06": 0.36, "DD-PBE0": 0.35, "r²SCAN": 0.35, "PBEsol": 0.26, "PBEsol on the mesh": 0.27}, "η_in_HSE06": 0.54}, {"nucleus": "²⁵Mg", "count": 1, "role": "the defect's own", "place_Å": "-0.87 0.50 1.32", "from_the_nearest_atom_with_the_most_spin_Å": 2.04, "neighbours": "4 N at 2.02 to 2.05 Å", "spin_on_each_atom": {"HSE06": 0.005, "DD-PBE0": 0.005, "r²SCAN": 0.003, "PBEsol": 0.005, "PBEsol on the mesh": 0.005}, "spin_in_its_sphere_in_HSE06": {"s": -0.001, "p": 0.001, "d": 0.002}, "isotropic_a_MHz": {"HSE06": 1.64, "DD-PBE0": 1.72, "r²SCAN": 1.82, "PBEsol": 1.69, "PBEsol on the mesh": 1.76}, "axial_b_MHz": {"HSE06": -0.38, "DD-PBE0": -0.37, "r²SCAN": -0.34, "PBEsol": -0.31, "PBEsol on the mesh": -0.34}, "principal_values_in_HSE06_MHz": [2.06, 1.97, 0.88], "axis_of_b_in_HSE06": "0.86 -0.50 -0.07", "quadrupole_coupling_eQVzz/h_MHz": {"HSE06": 5.67, "DD-PBE0": 5.59, "r²SCAN": 5.52, "PBEsol": 5.18, "PBEsol on the mesh": 5.29}, "η_in_HSE06": 0.73}, {"nucleus": "⁶⁹Ga", "count": 2, "place_Å": "2.43 0.49 1.36", "from_the_nearest_atom_with_the_most_spin_Å": 1.92, "neighbours": "4 N at 1.92 to 1.96 Å", "spin_on_each_atom": {"HSE06": -0.005, "DD-PBE0": -0.004, "r²SCAN": -0.006, "PBEsol": -0.001, "PBEsol on the mesh": -0.001}, "spin_in_its_sphere_in_HSE06": {"s": -0.006, "p": -0.012, "d": 0.01}, "isotropic_a_MHz": {"HSE06": -51.6, "DD-PBE0": -49.6, "r²SCAN": -53.4, "PBEsol": -43.5, "PBEsol on the mesh": -43.8}, "axial_b_MHz": {"HSE06": -0.62, "DD-PBE0": -0.68, "r²SCAN": -0.69, "PBEsol": -1.01, "PBEsol on the mesh": -1.03}, "principal_values_in_HSE06_MHz": [-52.8, -51.2, -50.8], "axis_of_b_in_HSE06": "0.04 1.00 0.03", "quadrupole_coupling_eQVzz/h_MHz": {"HSE06": 9.97, "DD-PBE0": 10.1, "r²SCAN": 10.2, "PBEsol": 10.6, "PBEsol on the mesh": 10.6}, "η_in_HSE06": 0.4}, {"nucleus": "⁶⁹Ga", "count": 2, "place_Å": "-0.80 2.40 -1.21", "from_the_nearest_atom_with_the_most_spin_Å": 3.93, "neighbours": "4 N at 1.90 to 1.96 Å", "spin_on_each_atom": {"HSE06": -0.006, "DD-PBE0": -0.005, "r²SCAN": -0.007, "PBEsol": -0.002, "PBEsol on the mesh": -0.002}, "spin_in_its_sphere_in_HSE06": {"s": -0.005, "p": -0.011, "d": 0.009}, "isotropic_a_MHz": {"HSE06": -48.6, "DD-PBE0": -46.7, "r²SCAN": -48.5, "PBEsol": -34.4, "PBEsol on the mesh": -34.8}, "axial_b_MHz": {"HSE06": 0.67, "DD-PBE0": 0.86, "r²SCAN": 0.98, "PBEsol": 1.15, "PBEsol on the mesh": 1.16}, "principal_values_in_HSE06_MHz": [-49.6, -49.0, -47.3], "axis_of_b_in_HSE06": "-0.41 0.90 -0.11", "quadrupole_coupling_eQVzz/h_MHz": {"HSE06": 19.1, "DD-PBE0": 18.5, "r²SCAN": 17.3, "PBEsol": 15.5, "PBEsol on the mesh": 15.7}, "η_in_HSE06": 0.63}, {"nucleus": "⁶⁹Ga", "count": 1, "place_Å": "-0.81 0.47 -3.88", "from_the_nearest_atom_with_the_most_spin_Å": 5.13, "neighbours": "4 N at 1.92 to 1.96 Å", "spin_on_each_atom": {"HSE06": -0.005, "DD-PBE0": -0.004, "r²SCAN": -0.005, "PBEsol": 0.001, "PBEsol on the mesh": 0.001}, "spin_in_its_sphere_in_HSE06": {"s": -0.005, "p": -0.011, "d": 0.01}, "isotropic_a_MHz": {"HSE06": -47.7, "DD-PBE0": -45.8, "r²SCAN": -47.9, "PBEsol": -34.0, "PBEsol on the mesh": -34.4}, "axial_b_MHz": {"HSE06": 1.23, "DD-PBE0": 1.22, "r²SCAN": 1.13, "PBEsol": 1.37, "PBEsol on the mesh": 1.31}, "principal_values_in_HSE06_MHz": [-49.5, -48.4, -45.3], "axis_of_b_in_HSE06": "0.67 -0.38 -0.64", "quadrupole_coupling_eQVzz/h_MHz": {"HSE06": 13.9, "DD-PBE0": 13.0, "r²SCAN": 11.3, "PBEsol": 8.4, "PBEsol on the mesh": 9.01}, "η_in_HSE06": 0.48}, {"nucleus": "¹⁴N", "count": 1, "place_Å": "-1.02 0.59 -1.94", "from_the_nearest_atom_with_the_most_spin_Å": 3.55, "neighbours": "3 Ga at 1.96 Å and 1 Li at 2.27 Å", "spin_on_each_atom": {"HSE06": 0.772, "DD-PBE0": 0.729, "r²SCAN": 0.669, "PBEsol": 0.486, "PBEsol on the mesh": 0.515}, "spin_in_its_sphere_in_HSE06": {"s": 0.019, "p": 0.509}, "isotropic_a_MHz": {"HSE06": 13.2, "DD-PBE0": 11.7, "r²SCAN": 22.5, "PBEsol": 6.88, "PBEsol on the mesh": 7.25}, "core's_part_of_a_in_HSE06_MHz": -18.1, "axial_b_MHz": {"HSE06": 17.9, "DD-PBE0": 17.0, "r²SCAN": 15.8, "PBEsol": 10.9, "PBEsol on the mesh": 11.6}, "principal_values_in_HSE06_MHz": [48.9, -4.79, -4.59], "axis_of_b_in_HSE06": "0.82 -0.48 0.31", "quadrupole_coupling_eQVzz/h_MHz": {"HSE06": 4.37, "DD-PBE0": 3.99, "r²SCAN": 3.38, "PBEsol": 1.62, "PBEsol on the mesh": 1.91}, "η_in_HSE06": 0.04}, {"nucleus": "¹⁴N", "count": 1, "role": "the one with the most spin in HSE06", "place_Å": "0.86 -0.49 0.87", "neighbours": "2 Ga at 1.92 Å, 1 Mg at 2.04 Å and 1 Li at 2.19 Å", "spin_on_each_atom": {"HSE06": 0.802, "DD-PBE0": 0.775, "r²SCAN": 0.75, "PBEsol": 0.607, "PBEsol on the mesh": 0.634}, "spin_in_its_sphere_in_HSE06": {"s": 0.019, "p": 0.527}, "isotropic_a_MHz": {"HSE06": 12.0, "DD-PBE0": 10.9, "r²SCAN": 23.4, "PBEsol": 7.99, "PBEsol on the mesh": 8.27}, "core's_part_of_a_in_HSE06_MHz": -18.6, "axial_b_MHz": {"HSE06": 18.1, "DD-PBE0": 17.5, "r²SCAN": 17.0, "PBEsol": 12.2, "PBEsol on the mesh": 13.0}, "principal_values_in_HSE06_MHz": [48.2, -6.58, -5.72], "axis_of_b_in_HSE06": "-0.22 0.13 0.97", "quadrupole_coupling_eQVzz/h_MHz": {"HSE06": 5.12, "DD-PBE0": 4.87, "r²SCAN": 4.51, "PBEsol": 2.87, "PBEsol on the mesh": 3.16}, "η_in_HSE06": 0.44}, {"nucleus": "⁶⁹Ga", "count": 1, "place_Å": "-4.00 2.31 -1.23", "from_the_nearest_atom_with_the_most_spin_Å": 5.99, "neighbours": "4 N at 1.95 Å", "spin_on_each_atom": {"HSE06": -0.002, "DD-PBE0": -0.002, "r²SCAN": -0.002, "PBEsol": -0.001, "PBEsol on the mesh": -0.001}, "spin_in_its_sphere_in_HSE06": {"s": -0.001, "p": -0.001}, "isotropic_a_MHz": {"HSE06": -5.67, "DD-PBE0": -6.06, "r²SCAN": -7.82, "PBEsol": -7.41, "PBEsol on the mesh": -7.29}, "axial_b_MHz": {"HSE06": 0.26, "DD-PBE0": 0.26, "r²SCAN": 0.29, "PBEsol": 0.28, "PBEsol on the mesh": 0.29}, "principal_values_in_HSE06_MHz": [-6.02, -5.83, -5.16], "axis_of_b_in_HSE06": "0.86 -0.50 -0.06", "quadrupole_coupling_eQVzz/h_MHz": {"HSE06": 0.38, "DD-PBE0": 0.37, "r²SCAN": 0.38, "PBEsol": 0.17, "PBEsol on the mesh": 0.63}}], "agreement_between_methods": {"about": "Each is against HSE06. The overlap is 1 − Σ|s − s′|/Σ(|s| + |s′|) over all atoms, and is 1 where their spins are the same. The counts and the mean are over the shells above that have a principal value of 5 MHz or more in HSE06, and the mean is of the changes' sizes, in the principal value whose axis lies nearest to that of HSE06's largest.", "DD-PBE0": {"overlap_of_the_atoms'_spins": 0.96, "shells_with_the_same_sign_of_a": "7 of 7", "same_strongest_shell": true, "mean_change_in_the_largest_principal_value_percent": 8}, "r²SCAN": {"overlap_of_the_atoms'_spins": 0.91, "shells_with_the_same_sign_of_a": "6 of 6", "same_strongest_shell": false, "mean_change_in_the_largest_principal_value_percent": 12}, "PBEsol": {"overlap_of_the_atoms'_spins": 0.76, "shells_with_the_same_sign_of_a": "7 of 7", "same_strongest_shell": true, "mean_change_in_the_largest_principal_value_percent": 29}}, "host_crystal": {"space_group": "P6_3mc", "primitive_cell_Å": ["3.1839 0.0000 0.0000", "-1.5920 2.7574 0.0000", "0.0000 0.0000 5.1846"], "supercell_matrix": [[3, -1, 1], [-2, -3, 2], [1, -2, -2]], "nearest_image_Å": 12.6}, "run_times": ["a rough start in PBEsol or PBEsol+U, an HSE06 relaxation, and the couplings in HSE06 and then in the three other methods, and in PBEsol on a mesh, in VASP (156 atoms): 7,764 s on 32 vCPUs (Intel Xeon)."]}